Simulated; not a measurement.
{"formula": "MoPd4Pt5", "space_group": "P4/mmm", "property": "electric field gradients and quadrupole couplings", "method": {"name": "r²SCAN", "program": "our DFT code", "known_error": "These runs use's own PAW data, which differ from the ground state's."}, "notes": ["The gradients are for atoms at rest. Vzz is the tensor's principal value of largest size. A coupling is the size of eQVzz/h, for the isotope's tabulated quadrupole moment Q (Stone, IAEA, INDC(NDS)-0833, 2021). A site's number counts its element's sites in the structure's order.", "Spin–orbit coupling is left out, which can move the gradients at and beside Pt. In our tests it moved some heavy elements' by next to nothing, and Bi's in Bi₂Se₃ by over half."], "caution": "Some of these results are doubtful; see the notes after them.", "structure": {"cell": {"a": 2.76, "c": 19.794}, "sites": [["Mo", "1a", 0, 0, 0], ["Pd", "2g", 0, 0, 0.2007], ["Pd", "2g", 0, 0, 0.4009], ["Pt", "1d", 0.5, 0.5, 0.5], ["Pt", "2h", 0.5, 0.5, 0.0964], ["Pt", "2h", 0.5, 0.5, 0.3014]], "relaxed_in": "r²SCAN", "starting_structure": "a calculated one from the Alexandria database"}, "values": {"sites": {"Mo": {"Vzz_1e21_V_per_m2": -0.32, "asymmetry": 0.0, "isotope": "95Mo", "quadrupole_coupling_size_MHz": 0.171, "highest_NQR_line_MHz": 0.051}, "Pd1": {"Vzz_1e21_V_per_m2": 0.82, "asymmetry": 0.0, "isotope": "105Pd", "quadrupole_coupling_size_MHz": 13.1, "highest_NQR_line_MHz": 3.93}, "Pd2": {"Vzz_1e21_V_per_m2": 2.79, "asymmetry": 0.0, "isotope": "105Pd", "quadrupole_coupling_size_MHz": 44.6, "highest_NQR_line_MHz": 13.4}, "Pt1": {"Vzz_1e21_V_per_m2": 0.25, "asymmetry": 0.0, "Vzz_axis": "along c"}, "Pt2": {"Vzz_1e21_V_per_m2": 1.32, "asymmetry": 0.0, "Vzz_axis": "along c"}, "Pt3": {"Vzz_1e21_V_per_m2": -1.44, "asymmetry": 0.0, "Vzz_axis": "along c"}}}, "ground_state": {"method": "r²SCAN", "program": "our DFT code", "energy_above_hull_meV_per_atom": 25, "magnetic_order": "none"}, "notes_on_the_results": {"notes": ["At Pt1, a coarser mesh of k-points changes the gradient by 19%.", "At Pt3, a coarser mesh of k-points changes the gradient by 8%.", "By Löwdin's projections in our DFT code, Pt1's d orbitals hold 8.94 electrons, and dxy + dx²−y² − (dxz + dyz)/2 − dz² is −0.04, with z along the axis of Vzz; Pt2's d orbitals hold 8.86 electrons, and dxy + dx²−y² − (dxz + dyz)/2 − dz² is +0.02, with z along the axis of Vzz; Pt3's d orbitals hold 8.97 electrons, and dxy + dx²−y² − (dxz + dyz)/2 − dz² is −0.07, with z along the axis of Vzz. These counts move charge from anions to cations, so they compare only between sites with like neighbours, and to about 0.03 electron. A positive imbalance makes Vzz more positive, but uneven p orbitals, which aren't counted, often outweigh it.", "The gradient at Pd1, Pd2, Pt1, Pt2 and Pt3 is what is left of large parts that cancel. In our repeats of gradients over 0.3 × 10²¹ V/m² that passed our other checks, our DFT code's and VASP's sizes differed by over a quarter at 3 of 36 sites of Pd.", "At Mo, Pd1 and Pd2, a coarser mesh of k-points may change the gradient by up to a quarter, or by 0.04 × 10²¹ V/m² where it is small.", "We haven't compared a gradient at Pt1, Pt2 and Pt3 with measurement, so the known error doesn't cover it."]}, "run_times": {"this_property": ["Our DFT code, r²SCAN single point with electric field gradients (10 atoms, 2,646 k-points): 4.2 min on 4 vCPUs (Intel Xeon).", "Our DFT code, r²SCAN single point with electric field gradients on a coarser k-mesh as a check (10 atoms, 1,296 k-points): 98 s on 4 vCPUs (Intel Xeon).", "Our DFT code, r²SCAN single point (10 atoms, 676 k-points): 37 s on 4 vCPUs (AMD EPYC).", "Together these used 26 vCPU-minutes."]}}